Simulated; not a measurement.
{"title": "H₂O breaking the Ge–Ge chain bond of (*Ge)(*GeH)Ge(OH)₂, on Ge(110), with one H on each top Ge atom (after 1 H₂O)", "sort": "cleavage of a chain bond", "process": "chemical etching, by neutral molecules or atoms in a vacuum, with no ions, light or solvent", "equation": "(*Ge)(*GeH)Ge(OH)₂ + H₂O(g) → (*Ge)Ge(OH)₃ + *GeH₂", "notation": "A star marks an atom that is bound to the rest of the solid, a dot a dangling bond, and (g) one molecule or atom in the gas.", "surface": "Ge(110), with one H on each top Ge atom. On the reacting Ge atom, OH took the place of H. The surface had already been through (*Ge)(*GeH)₂Ge(OH) + H₂O(g) → (*Ge)(*GeH)Ge(OH)₂ + *GeH₂. Each earlier step gave the lowest such product that a search found, whatever its barrier.", "molecules": ["H₂O, water"], "series": [{"series": "A molecule breaks one of a surface atom's bonds (the proton's relay: none; the surface: Ge(110), with one H on each top Ge atom; the site: 1; the bond: to *GeH (a chain bond); the atom's end groups: (OH)₂; the atom's bonds to the solid: 2; the earlier steps: 1 × H₂O)", "what_changes": "the etchant", "here": "H₂O"}, {"series": "A molecule breaks one of a surface atom's bonds (the etchant: H₂O; the surface: Ge(110), with one H on each top Ge atom; the site: 1; the bond: to *GeH (a chain bond); the atom's end groups: (OH)₂; the atom's bonds to the solid: 2; the earlier steps: 1 × H₂O)", "what_changes": "the proton's relay", "here": "none"}, {"series": "A molecule breaks one of a surface atom's bonds (the etchant: H₂O; the proton's relay: none; the surface: Ge(110), with one H on each top Ge atom; the site: 1; the atom's end groups: (OH)₂; the atom's bonds to the solid: 2; the earlier steps: 1 × H₂O; the kind of bond: one to the solid)", "what_changes": "the bond", "here": "to *GeH (a chain bond)"}, {"series": "A molecule breaks one of a surface atom's bonds (the etchant: H₂O; the proton's relay: none; the atom's end groups: (OH)₂; the atom's bonds to the solid: 2; the earlier steps: 1 × H₂O; the kind of bond: one to the solid)", "what_changes": "the surface and its site, and where an atom has unlike bonds the one that breaks", "here": "Ge(110), with one H on each top Ge atom; site 1; (*Ge)(*GeH)Ge(OH)₂; bond to *GeH (a chain bond)"}, {"series": "A molecule breaks one of a surface atom's bonds (the etchant: H₂O; the proton's relay: none; the surface: Ge(110), with one H on each top Ge atom; the site: 1; the atom's end groups at first: (OH); the kind of bond: one to the solid; the earlier steps' gas: H₂O)", "what_changes": "the number of earlier steps on that atom, and where an atom has unlike bonds the one that breaks", "here": "1, (*Ge)(*GeH)Ge(OH)₂, bond to *GeH (a chain bond)"}], "method": {"slab": "The slab was cut from the bulk crystal, with 5 atomic layers and an H-capped back. The lowest layer and its H are held. For this record DFT relaxed all but the 24 held atoms of the slab's 88 (Ge₆₀H₂₆O₂), in a periodic cell of 12.00 by 11.31 Å at 90° (1.36 nm²) that is 27.5 Å high. The cell's sides and the held atoms' places were set beforehand, with our DFT code, another plane-wave PAW code.", "dft": "Plane-wave PAW DFT in VASP 6.6.1, with a cutoff of 500 eV, a 2×2 mesh of k-points shifted from Γ by 0.5 and 0.5 of a step, Gaussian smearing of 0.01 eV and a dipole correction. Each gas is one molecule in a box, at the same cutoff. The PAW datasets are VASP's Ge_GW, Ge_d, H_GW and O_GW_new, whose projectors are applied in real space on slabs. Of an element's two, the one with the d shell as valence is for its atoms in the bonds that the search named, those that leave, those bound to N, O or F before the step, and a gas's. Structures were converged on r²SCAN+rVV10's own forces, to 0.045 eV/Å unless a doubt says otherwise, by our optimiser, in which a learned potential only chooses the next point. Each energy is then a single point from a fresh start, with its total moment held at a whole number. Where a closed shell on a slab had orbitals that polarise easily, or a narrow gap, a start with opposed moments was tried too, and a triplet if that won, if the gap was narrow or, in r²SCAN+rVV10, if one atom had filled and empty levels close together. A molecule with a small gap was tried at other total moments. Other methods began from r²SCAN+rVV10's moments, and on a slab kept an open shell's total. The lowest state is given, and that search can miss a lower one. The values in HSE06-D3(BJ), rev-vdW-DF2 and RPBE are such single points on r²SCAN+rVV10's structures, and not those methods' own minima or saddles. RPBE has no dispersion term, so can put a state that dispersion binds, as it does a large adsorbed molecule, far too high. Short launches in RPBE start each run, seed its spins, and print the charges of r²SCAN+rVV10's orbitals, which they then hold still. Their energies and forces, of which VASP can warn, aren't used. HSE06's exact exchange is on VASP's coarser grid (PRECFOCK = Fast), which by an estimate puts about 1% of such cases off by 0.02 to 0.05 eV, or over 10% of a small value.", "search": "Paths were searched with the potential PET-MAD (PET-MAD-S 1.6, learned from r²SCAN without spin), with D3(BJ) added. From 1 choice of reacting atoms it relaxed 107 poses with the bonds half made, tried to climb from 13 of them to saddles, and drove the bonds from 10 other starts, and found 14 paths, repeats included. 3 of the lowest paths were then tried in DFT. The record gives one that runs downhill from the gas if there is one, and otherwise the lowest, preferring those without side reactions. Each saddle has a negative curvature in DFT, and was followed down on both sides. A lower path, or another reaction altogether, may exist. Any barrier between the gas and the path's start wasn't searched for in DFT. Beside those counts, a second search from 27 new starts, with another learned potential, offered DFT no further path. The lowest product was also sought by a second search, from new starts.", "clusters": "A value “on a cluster” is the slab's in HSE06-D3(BJ), plus the named method's less HSE06-D3(BJ)'s on H14Ge5O3, which is cut from each structure around the reacting atoms, with H on its 8 cut bonds. A gas is its own cluster. Those runs are PySCF's, all-electron and scalar-relativistic (X2C), with density fitting and no counterpoise correction. The functionals are in x2c-TZVPPall with added diffuse functions, and the VV10 and rVV10 terms are evaluated on densities that were converged without them. Whatever the cluster leaves out, such as most of a molecule's binding by dispersion, stays the hybrid's. As a test of the cut, the change from r²SCAN+rVV10 to HSE06-D3(BJ) in the barrier differs by 0.06 eV between cluster and slab, or 4% of that value. In six steps of deposition, ωB97M-V's values on a cluster lay a mean 0.07 eV (6%) from its values on the whole slab in our DFT code, mostly binding more, and 0.19 eV (25%) for one adsorption.", "zero_point_terms": "They are harmonic, from the vibrations of 14 atoms at and around the reacting bonds, with all the others held. DFT's are from central differences of 0.03 Å, which soften the turning of an X–H, so that a free H₂'s or HF's reads up to about 200i cm⁻¹. "}, "known_errors": ["Where 17 saddles from the same search were set against experiments, mostly for small molecules on silicon and metals, r²SCAN+rVV10's energy from the gas was off by 0.38 eV on average (70% of their mean size), and too low in 16. Against seven measured activation energies of eliminations from silanes, halodisilanes and germanes in the gas, r²SCAN+rVV10 with zero-point terms was off by 0.18 eV on average (8%), and missed our mark on the changes between like reactions (0.28 eV off, or about 100% of their mean size). On those molecules ωB97M-V (7%) and CCSD(T) (5%) met our marks. The highest step of one atom's removal didn't predict the measured activation energies of eight whole etches of Si and SiO₂, and missed our mark. Three of those, all by halogens or their atoms, had a stage for which no path to a stable product was found, and the other five were off by 0.8 eV on average (about 80%). These checks, and any counts of repeated searches, are from calculations in our DFT code, another code. The quickest 26 of 28 steps that were searched afresh in both codes had the same sort of outcome, though in one a search found only a part of the path. Their r²SCAN+rVV10 barriers and other energies differed by a mean 0.018 eV (under 2%), and by at most 0.05 eV but for two reaction energies (0.13 and 0.28 eV), whose searches probably found different products. The other 2 weren't compared.", "In a random 44 steps with a whole barrier, a harder search from another seed moved that by a mean 0.04 eV (3%), and lowered no highest saddle by over 0.05 eV, but in two it found only a barrier 0.3 or 0.5 eV (5 or 48%) higher. Of eight with a partial or stray path, it lowered one by 1.05 eV (75% of those barriers' mean). Of 11 with no barrier, it gave a saddle in one. ", "Energies are electronic ones, extrapolated to no smearing, with no zero-point, thermal or entropy terms and no spin–orbit coupling. They hold for this slab and coverage, and the slab's size wasn't varied for this case.", "A surface that earlier steps prepared may not be in its lowest form. ", "An earlier step can leave the site far uphill, by up to 4 eV on diamond and SiC and about 1 eV on H-ended (110) faces of Si and Ge. The next step can relieve that strain, which may then be half or more of its reaction energy."], "reacting_bonds": {"mechanism_searched": "The reacting Ge atom gains OH, and the Ge atom from which it parts gains H.", "site_and_mechanism": "directly", "bonds_to_form": ["Ge49–O89", "Ge55–H90"], "bonds_to_break": ["O89–H90", "Ge49–Ge55"]}, "outcome": "One saddle was found on the path.", "values": [{"quantity": "barrier", "definition": "The energy of the saddle less that of the path's start.", "eV": {"r²SCAN+rVV10": 1.68, "HSE06-D3(BJ)": 1.85, "rev-vdW-DF2": 1.63, "RPBE": 1.95, "ωB97M-V on a cluster": 1.84}, "agreement": "The slab's 3 methods with dispersion span 0.22 eV, or 13% of r²SCAN+rVV10's value.", "zero_point_term_to_add_eV": {"r²SCAN+rVV10": -0.15}}, {"quantity": "saddle's energy from the gas", "definition": "The energy of the saddle less that of the reactants apart. It's negative where the saddle lies below the gas's level.", "eV": {"r²SCAN+rVV10": 1.19, "HSE06-D3(BJ)": 1.39, "rev-vdW-DF2": 1.18, "RPBE": 1.78, "ωB97M-V on a cluster": 1.4}, "agreement": "The slab's 3 methods with dispersion agree on the sign, and span 0.21 eV, or 18% of r²SCAN+rVV10's value. RPBE, without dispersion, has the same sign as r²SCAN+rVV10.", "zero_point_term_to_add_eV": {"r²SCAN+rVV10": -0.05}}, {"quantity": "reverse barrier", "definition": "The energy of the saddle less that of the path's end.", "eV": {"r²SCAN+rVV10": 0.76, "HSE06-D3(BJ)": 0.81, "rev-vdW-DF2": 0.65, "RPBE": 0.67, "ωB97M-V on a cluster": 0.99}, "agreement": "The slab's 3 methods with dispersion span 0.16 eV, or 21% of r²SCAN+rVV10's value.", "zero_point_term_to_add_eV": {"r²SCAN+rVV10": -0.06}}, {"quantity": "adsorption energy", "definition": "The energy of the path's start less that of the reactants apart. It's negative where the gas binds, before it reacts. Only places near the reacting sites were searched.", "eV": {"r²SCAN+rVV10": -0.49, "HSE06-D3(BJ)": -0.46, "rev-vdW-DF2": -0.45, "RPBE": -0.18, "ωB97M-V on a cluster": -0.44}, "agreement": "The slab's 3 methods with dispersion agree on the sign, and span 0.04 eV, or 8% of r²SCAN+rVV10's value. RPBE, without dispersion, has the same sign as r²SCAN+rVV10.", "zero_point_term_to_add_eV": {"r²SCAN+rVV10": 0.1}}, {"quantity": "reaction energy", "definition": "The energy of the path's end less that of the reactants apart. It's negative where the step releases energy. The product is the minimum in which this path ends, and may not be the lowest.", "eV": {"r²SCAN+rVV10": 0.44, "HSE06-D3(BJ)": 0.58, "rev-vdW-DF2": 0.53, "RPBE": 1.11, "ωB97M-V on a cluster": 0.41}, "agreement": "The slab's 3 methods with dispersion agree on the sign, and span 0.14 eV, or 32% of r²SCAN+rVV10's value. RPBE, without dispersion, has the same sign as r²SCAN+rVV10.", "zero_point_term_to_add_eV": {"r²SCAN+rVV10": 0.01}}], "rate_constants": {"about": "log₁₀ of rates in s⁻¹ over one saddle at one site, by harmonic transition-state theory. Each takes its method's energies, and r²SCAN+rVV10's quantum vibrations of the atoms that the zero-point terms cover, with those under 50 cm⁻¹ raised to that. The spread is that of the methods with dispersion. It isn't the whole error, since tunnelling, other paths, anharmonic motion and the other atoms' entropy are left out. None is given where a barrier is too low for the theory, or from a molecule that the method binds by under 3kT. They haven't been checked against measurements, and aren't rates of growth or etching.", "tables": [{"of": "From the gas over the saddle. It's for a free site and an ideal gas at 1 Torr, and holds while adsorbed molecules mostly desorb again. None is given where they would mostly fill the site.", "rates": [{"celsius": 25, "log10_per_second": {"r²SCAN+rVV10": -16.7, "HSE06-D3(BJ)": -20.0, "rev-vdW-DF2": -16.4, "RPBE": -26.6, "ωB97M-V on a cluster": -20.2}, "spread_in_decades": 3.8}, {"celsius": 250, "log10_per_second": {"r²SCAN+rVV10": -8.6, "HSE06-D3(BJ)": -10.5, "rev-vdW-DF2": -8.4, "RPBE": -14.2, "ωB97M-V on a cluster": -10.6}, "spread_in_decades": 2.2}, {"celsius": 600, "log10_per_second": {"r²SCAN+rVV10": -4.2, "HSE06-D3(BJ)": -5.3, "rev-vdW-DF2": -4.1, "RPBE": -7.5, "ωB97M-V on a cluster": -5.3}, "spread_in_decades": 1.2}]}, {"of": "From the path's start over the saddle. The molecule can desorb instead, so this doesn't rank gases by how readily they react.", "rates": [{"celsius": 25, "log10_per_second": {"r²SCAN+rVV10": -13.6, "HSE06-D3(BJ)": -16.4, "rev-vdW-DF2": -12.7, "RPBE": -18.3, "ωB97M-V on a cluster": -16.3}, "spread_in_decades": 3.7}, {"celsius": 250, "log10_per_second": {"r²SCAN+rVV10": -2.6, "HSE06-D3(BJ)": -4.1, "rev-vdW-DF2": -2.0, "RPBE": null, "ωB97M-V on a cluster": -4.1}, "spread_in_decades": 2.1}, {"celsius": 600, "log10_per_second": {"r²SCAN+rVV10": 3.4, "HSE06-D3(BJ)": 2.4, "rev-vdW-DF2": 3.7, "RPBE": null, "ωB97M-V on a cluster": 2.5}, "spread_in_decades": 1.3}]}, {"of": "Backwards from the path's end over the saddle.", "rates": [{"celsius": 25, "log10_per_second": {"r²SCAN+rVV10": 0.8, "HSE06-D3(BJ)": -0.1, "rev-vdW-DF2": 2.6, "RPBE": 2.2, "ωB97M-V on a cluster": -3.2}, "spread_in_decades": 5.8}, {"celsius": 250, "log10_per_second": {"r²SCAN+rVV10": 5.9, "HSE06-D3(BJ)": 5.4, "rev-vdW-DF2": 6.9, "RPBE": 6.7, "ωB97M-V on a cluster": 3.6}, "spread_in_decades": 3.3}, {"celsius": 600, "log10_per_second": {"r²SCAN+rVV10": 8.6, "HSE06-D3(BJ)": 8.3, "rev-vdW-DF2": 9.2, "RPBE": 9.1, "ωB97M-V on a cluster": 7.2}, "spread_in_decades": 2.0}]}]}, "notes": ["A separate search over sites and conformers found no product of this equation alone that lies more than 0.05 eV below this path's."], "states": {"about": "All of these are r²SCAN+rVV10's, unless a key names another method. An atom's number is its place in the cell, and a bonded neighbour is any atom within about 1.3 times the sum of the covalent radii, which at a saddle can be a mere contact. Energies count from the surface before the step, with any arriving gas far away. An imaginary wavenumber is from DFT's curvature along a direction that the optimiser's model gave, so its size is roughly a lower limit. Stiff vibrations are the harmonic ones above 1300 cm⁻¹, of the atoms around the reacting bonds alone. A slab's gap and edges are those of the whole thin slab at its k-points, surface states and underside included, so they aren't the material's own. Those points omit Γ, so they can overstate even the slab's gap, and serve only to compare states. Where a molecule has no bound empty level, its LUMO is a state of its box. The dipole is the whole cell's, and is positive where its positive end is on top. Bader's charges are left out where their basins were doubtful, and on a slab with covalent bonds between like atoms, where their signs can mislead. Hirshfeld's are on another scale, and are usually several times smaller. ", "in_order": [{"state": "the surface before the step", "is": "a minimum", "lengths_Å": {"Ge49–Ge55": 2.46}, "stiff_vibrations_per_cm": [2011, 2045, 3745, 3754], "bonded_neighbours_Å": {"Ge49": "O86 1.80, O84 1.81, Ge55 2.46, Ge45 2.50", "Ge55": "H78 1.54, Ge53 2.44, Ge38 2.45, Ge49 2.46"}, "hirshfeld_charges_e": {"Ge49": 0.3, "Ge55": 0.06}, "gap_eV": {"r²SCAN+rVV10": 2.02, "HSE06-D3(BJ)": 2.38}, "band_edges_from_the_vacuum_eV": {"r²SCAN+rVV10": {"highest_filled": -5.01, "lowest_empty": -2.98}, "HSE06-D3(BJ)": {"highest_filled": -5.19, "lowest_empty": -2.8}}, "dipole_e_Å": -0.05}, {"state": "the arriving gas", "is": "a molecule of H₂O", "lengths_Å": {"O89–H90": 0.96}, "stiff_vibrations_per_cm": [1629, 3778, 3882], "bonded_neighbours_Å": {"O89": "H90 0.96, H91 0.96", "H90": "O89 0.96"}, "hirshfeld_charges_e": {"O89": -0.31, "H90": 0.15}, "homo_lumo_gap_eV": {"r²SCAN+rVV10": 7.19, "HSE06-D3(BJ)": 7.95}}, {"state": "the path's start", "is": "a minimum", "energy_eV": -0.49, "lengths_Å": {"Ge49–O89": 3.64, "Ge55–H90": 5.76, "O89–H90": 0.96, "Ge49–Ge55": 2.46}, "stiff_vibrations_per_cm": [1638, 2000, 2041, 3396, 3513, 3723, 3836], "bonded_neighbours_Å": {"Ge49": "O86 1.79, O84 1.83, Ge55 2.46, Ge45 2.49", "Ge55": "H78 1.54, Ge53 2.44, Ge38 2.45, Ge49 2.46", "O89": "H90 0.96, H91 0.98", "H90": "O89 0.96"}, "hirshfeld_charges_e": {"Ge49": 0.31, "Ge55": 0.06, "O89": -0.27, "H90": 0.16}, "gap_eV": {"r²SCAN+rVV10": 2.02, "HSE06-D3(BJ)": 2.38}, "dipole_e_Å": 0.08}, {"state": "the saddle", "is": "a saddle", "energy_eV": 1.19, "lengths_Å": {"Ge49–O89": 1.93, "Ge55–H90": 1.84, "O89–H90": 1.16, "Ge49–Ge55": 3.7}, "angles_deg": {"H90–O89–Ge49": 103, "Ge55–Ge49–O89": 53, "O89–H90–Ge55": 164, "Ge49–Ge55–H90": 36}, "imaginary_wavenumber_per_cm": 344, "stiff_vibrations_per_cm": [1377, 1996, 2021, 3540, 3676, 3715], "bonded_neighbours_Å": {"Ge49": "O86 1.78, O84 1.79, O89 1.93, Ge45 2.57", "Ge55": "H78 1.56, H90 1.84, Ge38 2.43, Ge53 2.45", "O89": "H91 0.97, H90 1.16, Ge49 1.93", "H90": "O89 1.16, Ge55 1.84"}, "hirshfeld_charges_e": {"Ge49": 0.42, "Ge55": -0.02, "O89": -0.19, "H90": 0.04}, "gap_eV": {"r²SCAN+rVV10": 1.58, "HSE06-D3(BJ)": 1.98}, "dipole_e_Å": 0.02}, {"state": "the path's end", "is": "a minimum", "energy_eV": 0.44, "lengths_Å": {"Ge49–O89": 1.8, "Ge55–H90": 1.53, "O89–H90": 2.43, "Ge49–Ge55": 3.66}, "stiff_vibrations_per_cm": [2083, 2095, 2125, 3658, 3715, 3755], "bonded_neighbours_Å": {"Ge49": "O86 1.79, O89 1.80, O84 1.80, Ge45 2.55", "Ge55": "H90 1.53, H78 1.53, Ge38 2.39, Ge53 2.41", "O89": "H91 0.97, Ge49 1.80", "H90": "Ge55 1.53"}, "hirshfeld_charges_e": {"Ge49": 0.44, "Ge55": 0.11, "O89": -0.29, "H90": -0.08}, "gap_eV": {"r²SCAN+rVV10": 1.71, "HSE06-D3(BJ)": 2.1}, "dipole_e_Å": 0.03}]}, "structures": {"about": "Positions in Å of the reacting groups and the atoms that hold them, with the vacuum along +z. The minima and saddles are r²SCAN+rVV10's. The slab is periodic in its plane, so two bonded atoms may be printed a cell apart.", "the path's start": "Ge38 4.05 4.21 13.25; Ge45 5.93 -0.09 13.33; Ge49 5.57 0.99 15.55; Ge53 1.93 1.49 15.16; Ge55 3.96 2.84 15.28; H78 3.88 3.74 16.52; O84 4.61 -0.08 16.68; O86 7.02 0.99 16.60; O89 6.34 -0.82 18.61; H90 6.15 -0.44 19.48; H91 5.51 -0.73 18.11", "the saddle": "Ge38 3.98 4.22 13.25; Ge45 5.95 -0.15 13.34; Ge49 6.22 0.35 15.85; Ge53 2.10 1.53 15.18; Ge55 3.88 3.18 15.45; H78 2.95 4.25 16.11; O84 5.60 -0.86 17.02; O86 7.95 0.17 16.23; O89 5.87 1.74 17.14; H90 5.17 2.47 16.56; H91 5.34 1.30 17.82", "the path's end": "Ge38 3.93 4.35 13.13; Ge45 6.00 -0.16 13.43; Ge49 6.11 0.13 15.96; Ge53 2.09 1.48 15.17; Ge55 3.98 2.98 15.09; H78 4.12 3.82 16.35; O84 5.95 -1.41 16.86; O86 7.78 0.43 16.52; O89 5.01 1.18 16.92; H90 5.30 2.29 14.77; H91 5.10 0.91 17.84"}, "run_times": ["relaxations with the learned potential PET-MAD and D3(BJ), 2 runs (85 to 88 atoms): 67 to 360 s each on 8 vCPUs (AMD EPYC).", "search for the lowest product with the learned potential PET-MAD and D3(BJ), 2 runs (88 to 91 atoms): 299 to 372 s each on 16 vCPUs (AMD EPYC, Intel Xeon).", "search for the step's paths with the learned potential PET-MAD and D3(BJ) (91 atoms): 3,341 s on 16 vCPUs (AMD EPYC).", "starts for a second search with the learned potential PET-MAD and D3(BJ) (91 atoms): 295 s on 8 vCPUs (AMD EPYC).", "searches for saddles and their ends with a learned potential, and not DFT (91 atoms): 40 s on one shared H100.", "first guesses at the step's saddles with the learned potential PET-MAD and D3(BJ) (91 atoms): 473 s on 16 vCPUs (AMD EPYC).", "relaxations with a learned potential, and not DFT (91 atoms): 106 s on one shared H100.", "checks of the proposed structures with the learned potential PET-MAD and D3(BJ) (91 atoms): 21 s on 8 vCPUs (AMD EPYC).", "single points of a molecule or a capped cluster in HSE06-D3(BJ), ωB97M-V, r²SCAN+rVV10, in a triple-zeta basis, in PySCF, 4 runs (19 to 22 atoms): 177 to 281 s each on 16 vCPUs (AMD EPYC, Intel Xeon).", "single points of a molecule or a capped cluster in HSE06-D3(BJ), ωB97M-V, r²SCAN+rVV10, in a triple-zeta basis, in PySCF (3 atoms): 12 s on 8 vCPUs (AMD EPYC)."]}